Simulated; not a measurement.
{"formula": "BiInO4", "space_group": "P2/c", "property": "Seebeck coefficient against doping and temperature", "of": {"carriers": "electrons"}, "method": {"name": "Boltzmann equation at a constant relaxation time, on HSE06's bands with spin–orbit coupling, as our own script fitted them to its levels and r²SCAN's", "program": "The DFT code and BoltzTraP2 26.3.1", "known_error": "In our tests on 16 doped crystals with gaps under 1 eV in r²SCAN, it missed 66 measured coefficients by 20 μV/K in the median, and nine in ten by under 70."}, "notes": ["BoltzTraP2 interpolated the bands from 299 k-points that symmetry leaves distinct, and misses further points near the edges by about 2 meV.", "Each mass is that of one parabolic band with as many electrons and the same conductivity or Seebeck coefficient. Those are of the electrons alone, and count the undoped crystal's own among them.", "The values without an axis are for grains of all orientations side by side. In so low a symmetry the axes are the conductivity's principal ones, which are found anew at each doping and temperature.", "While one sign of carrier conducts, the coefficient depends on how the relaxation time changes with energy, and not on its length. The second set of values has scattering in proportion to the density of states, which in doped crystals missed measurements by more, nearly always falling short, and sometimes had the wrong sign.", "The highest power factor is sought among the dopings of 10¹⁷ to 10²¹ per cm³ that give the coefficient the carriers' own sign, and leave the Fermi level within 0.5 eV of the gap.", "Doping only moves the Fermi level in the static crystal's bands, which is crude at 10²¹ per cm³. Phonon drag and polarons are left out, and whether the crystal can be so doped or so heated isn't calculated.", "The remaining notes are on the crystal's structure and ground state.", "The gap of an oxide of Zn, Cd, In or tetravalent Sn in r²SCAN is often half the real one."], "caution": "Some of these results are doubtful; see the notes after them.", "structure": {"cell": {"a": 4.947, "b": 5.876, "c": 5.395, "beta": 91.66}, "sites": [["Bi", "2e", 0, 0.1746, 0.25], ["In", "2f", 0.5, 0.6725, 0.25], ["O", "4g", 0.2277, 0.0991, 0.9301], ["O", "4g", 0.2663, 0.3965, 0.4183]], "relaxed_in": "r²SCAN", "starting_structure": "a calculated one from the Open Quantum Materials Database"}, "values": {"net_doping_per_cm3": [1e+18, 1e+19, 1e+20, 1e+21], "seebeck_coefficient_microvolt_per_K": {"300 K": [-267, -102, -26, null], "600 K": [-357, -172, -52, null], "900 K": [-410, -221, -77, null]}, "seebeck_coefficient_with_scattering_by_density_of_states_microvolt_per_K": {"300 K": [-218, -68, -10, null], "600 K": [-304, -126, -22, null], "900 K": [-355, -169, -36, null]}, "seebeck_coefficient_by_axis_microvolt_per_K": {"best conducting": {"300 K": [-267, -102, -26, null], "600 K": [-357, -173, -52, null], "900 K": [-410, -221, -77, null]}, "second": {"300 K": [-267, -102, -26, null], "600 K": [-356, -172, -52, null], "900 K": [-410, -221, -78, null]}, "third": {"300 K": [-266, -102, -25, null], "600 K": [-356, -172, -51, null], "900 K": [-409, -220, -76, null]}}, "conductivity_over_relaxation_time_1e18_per_ohm_m_s": {"300 K": [0.16, 1.6, 12, null], "600 K": [0.15, 1.5, 12, null], "900 K": [0.15, 1.4, 12, null]}, "conductivity_over_relaxation_time_by_axis_1e18_per_ohm_m_s": {"best conducting": {"300 K": [0.18, 1.7, 14, null], "600 K": [0.17, 1.7, 14, null], "900 K": [0.16, 1.6, 13, null]}, "second": {"300 K": [0.16, 1.6, 13, null], "600 K": [0.16, 1.5, 12, null], "900 K": [0.15, 1.4, 12, null]}, "third": {"300 K": [0.14, 1.4, 11, null], "600 K": [0.14, 1.3, 11, null], "900 K": [0.13, 1.2, 10, null]}}, "undoped_seebeck_coefficient_microvolt_per_K": {"900 K": -555}, "undoped_seebeck_coefficient_with_scattering_by_density_of_states_microvolt_per_K": {"900 K": -543}, "undoped_seebeck_coefficient_by_axis_microvolt_per_K": {"best conducting": {"900 K": -575}, "second": {"900 K": -559}, "third": {"900 K": -526}}, "undoped_conductivity_over_relaxation_time_1e18_per_ohm_m_s": {"900 K": 0.017}, "undoped_conductivity_over_relaxation_time_by_axis_1e18_per_ohm_m_s": {"best conducting": {"900 K": 0.019}, "second": {"900 K": 0.017}, "third": {"900 K": 0.015}}, "undoped_carriers_of_each_sign_per_cm3": {"900 K": 1.1e+17}, "fermi_level_above_the_conduction_band_bottom_eV": {"300 K": [-0.01, 0.09, 0.4, null], "600 K": [-0.08, 0.07, 0.39, null], "900 K": [-0.17, 0.03, 0.38, null]}, "conductivity_mass_in_electron_masses": {"300 K": [0.17, 0.18, 0.23, null], "600 K": [0.18, 0.19, 0.23, null], "900 K": [0.19, 0.2, 0.23, null]}, "seebeck_mass_in_electron_masses": {"300 K": [0.17, 0.17, 0.19, null], "600 K": [0.17, 0.17, 0.19, null], "900 K": [0.18, 0.18, 0.19, null]}, "highest_power_factor_over_relaxation_time_1e10_W_per_m_K2_s": {"300 K": 1.7, "600 K": 4.6, "900 K": 8.2}, "doping_at_that_power_factor_per_cm3": {"300 K": 6e+18, "600 K": 2e+19, "900 K": 3e+19}, "seebeck_coefficient_at_that_power_factor_microvolt_per_K": {"300 K": -132, "600 K": -136, "900 K": -136}, "gap_of_these_bands_eV": 1.16}, "ground_state": {"method": "r²SCAN", "program": "dft", "energy_above_hull_meV_per_atom": 28, "magnetic_order": "none"}, "notes_on_the_results": {"notes": ["The bands are r²SCAN's, corrected by a fit to HSE06's own levels at 63 k-points. Near the edges the fit misses a point that is left out of it by about 19 meV, on average.", "The bands have a gap of 1.16 eV, against a gap of 0.27 eV in r²SCAN with spin–orbit coupling.", "Within 0.3 eV of their bottom, the conduction bands have minima at Γ (one valley). Near the valence band's top the fit misses one of HSE06's own levels by 72 meV.", "The undoped values hang on the gap, and the coefficient above all on the assumption that electrons and holes have the same relaxation time. At 900 K the coefficient can be tens of μV/K off, since the sums count no state over 18 kT from the Fermi level. At 300 and 600 K the gap is too wide for the sums to give them.", "A null Seebeck coefficient at one doping is where the Fermi level would lie over 0.5 eV beyond the gap, which wasn't calculated."]}, "run_times": {"this_property": ["r²SCAN+SOC single point with band energies, 8 runs (12 atoms, 120 k-points): from 11 s (bands at 14 k-points) to 22 s (bands at 99 k-points) on 16 vCPUs (AMD EPYC), summing to 2.4 min.", "Gaussian-process model of a hybrid's correction to the bands, 4 runs: 3 to 4 s each on 4 vCPUs (AMD EPYC), summing to 14 s.", "HSE06+SOC single point with band energies, 3 runs (12 atoms, 24 k-points, light settings): from 61 s (bands at 16 k-points) to 65 s (bands at 20 k-points) on 16 vCPUs (AMD EPYC), summing to 3.2 min.", "BoltzTraP2, band interpolation and Boltzmann transport (12 atoms, 12 bands, 299 irreducible k-points): 28 s on 4 vCPUs (AMD EPYC).", "BoltzTraP2, band interpolation and search for valleys (12 atoms, 12 bands, 299 irreducible k-points): 19 s on 4 vCPUs (AMD EPYC).", "Together these used 93 vCPU-minutes."]}}